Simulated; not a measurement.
{"formula": "CaNiSiN", "space_group": "P4/nmm", "property": "Bader charges", "method": {"name": "r²SCAN, with Bader's analysis of the density", "program": "our DFT code", "known_error": "In our tests on over 100 crystals, our DFT code's and VASP's mean charges of an element differed by 0.01 e in the median, and by about 0.3 e at most, in perchlorates, where our DFT code's match a calculation with all the electrons."}, "notes": ["A Bader charge is not an oxidation state: in a salt it's usually smaller, and in an alloy it also counts how the atoms share the space.", "Our own script averages the atoms' charges, and gives any maximum of the density on a bond between two like atoms of a non-metal or metalloid to those atoms.", "Electrons between the atoms, as in an electride, count as an atom's unless the density has a maximum there."], "values": {"mean_charges_e": {"Ca": 1.48, "Ni": -0.49, "Si": 1.15, "N": -2.15}, "mean_basin_volumes_Å3": {"Ca": 12.2, "Ni": 14.2, "Si": 11.4, "N": 17.9}}, "structure": {"origin_choice": 2, "cell": {"a": 3.592, "c": 8.622}, "sites": [["Ca", "2c", 0.25, 0.25, 0.3636], ["Ni", "2a", 0.75, 0.25, 0], ["Si", "2c", 0.25, 0.25, 0.8371], ["N", "2c", 0.25, 0.25, 0.6415]], "relaxed_in": "r²SCAN", "starting_structure": "a calculated one, made by putting other elements into a structure from the Materials Project or the Crystallography Open Database and relaxing it with the learned potential PET-OMat"}, "ground_state": {"method": "r²SCAN", "program": "our DFT code", "energy_above_hull_meV_per_atom": 4, "magnetic_order": "none"}, "run_times": {"this_property": ["Our DFT code, r²SCAN single point with Bader charges (8 atoms, 768 k-points): 21 s on 4 vCPUs (AMD EPYC)."]}}